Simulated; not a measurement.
{"formula": "Ti2Zn2Al", "space_group": "Cmmm", "property": "plasma frequency and Fermi velocity", "method": {"name": "r²SCAN", "program": "The DFT code and BoltzTraP2 26.3.1", "known_error": "In our tests on 28 metals, its plasma frequencies missed the measured ones by 13% in the median and were mostly too high, most of all in the magnets Fe and FeSn, at 1.7 and 2.6 times the measured."}, "notes": ["BoltzTraP2 interpolated the bands from 432 irreducible k-points. The sums over the Fermi surface are at 300 K, without spin–orbit coupling. The plasma frequency is Drude's, unscreened. All electrons are taken to have one mean free path λ, which isn't calculated. Correlations that make electrons heavier are left out.", "These are the figures of the magnetic order that is given, and can change much with that order.", "The remaining notes are on the crystal's structure and ground state.", "r²SCAN can give a metal moments that are too large, or that the real one lacks, and can choose the wrong order."], "caution": "The crystal's structure or ground state is in some doubt; see the notes after the results.", "structure": {"cell": {"a": 4.186, "b": 12.892, "c": 2.859}, "sites": [["Ti", "4i", 0, 0.1058, 0], ["Zn", "4j", 0, 0.2991, 0.5], ["Al", "2c", 0.5, 0, 0.5]], "relaxed_in": "r²SCAN", "starting_structure": "a calculated one from the Alexandria database"}, "values": {"plasma_frequency_eV": 3.26, "rms_fermi_velocity_1e5_m_per_s": 3.7, "resistivity_times_mean_free_path_1e-16_ohm_m2": 18.7, "lowest_plasma_frequency_eV": 2.49, "highest_plasma_frequency_eV": 4.34, "resistivity_times_mean_free_path_along_best_axis_1e-16_ohm_m2": 11.4, "resistivity_times_mean_free_path_along_worst_axis_1e-16_ohm_m2": 28.6, "spin_polarisation_of_current_percent": -31}, "ground_state": {"method": "r²SCAN", "program": "dft", "energy_above_hull_meV_per_atom": 21, "magnetic_order": "ferromagnetic", "kind_of_order_is_decided_in_this_method": false}, "notes_on_the_results": {"notes": ["The plasma frequency is 4.34 eV along c, 2.61 along b and 2.49 along a, with a root mean square of 3.26.", "The resistivity times λ is 11.4 × 10⁻¹⁶ Ω m² along c, 26.3 along b and 28.6 along a, with a harmonic mean of 18.7.", "The mean plasma frequency is 1.91 eV for the majority spin and 2.64 eV for the minority spin, which add in squares. In these sums the two spins have 0.23 and 0.23 states per eV and atom, with root-mean-square velocities of 3.08 and 4.23 × 10⁵ m/s. With one relaxation time, the current's spin polarisation is 31%, in favour of the minority spin.", "The remaining notes are on the crystal's structure and ground state.", "The magnetic order is undecided, since the lowest states are too close to rank with confidence."]}, "run_times": {"this_property": ["r²SCAN single point with band energies, 3 runs (5 atoms, 1,152 k-points, spin-polarised): from 12 s (bands at 170 k-points) to 15 s (bands at 320 k-points) on 16 vCPUs (AMD EPYC), summing to 42 s.", "BoltzTraP2, band interpolation and Boltzmann transport, 2 runs (5 atoms): 7 s (7 bands, 170 irreducible k-points) and 7 s (8 bands, 432 irreducible k-points) on 4 vCPUs (AMD EPYC).", "Together these used 12 vCPU-minutes."]}}